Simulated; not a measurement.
{"formula": "LiFe6Ge6", "space_group": "P6/mmm", "property": "magnetic ground state among collinear orders", "method": {"name": "r²SCAN", "program": "dft", "known_error": "On metals of V to Ni other than oxides and halides in our tests, it told rightly whether a magnet has a net moment or is an antiferromagnet in 82 of 96, made strong magnets' net moments 14% too large on average, and gave moments to 13 of 22 that have no magnetic order. Its competing phases and elements may have used any of our builds. Put on one zero, their energies agreed within 0.13 meV per atom in nine of ten, but about one magnetic run in fifty ended in another state."}, "notes": ["The moments are spins alone, and a site's is that within a sphere whose radius is about 0.4 of its atom's shortest bond.", "A label such as Fe1 counts that element's sites, in the structure's order.", "Plain r²SCAN's moments in the antiferromagnetic metals that we tested were about right where the measured ones are large, but 1 to 2 μB too high where those are about 2 μB or less. Plain r²SCAN also gives moments, small or large, to many metals that have no magnetic order."], "caution": "Some of these results are doubtful; see the notes after them.", "structure": {"cell": {"a": 8.71, "c": 8.076}, "sites": [["Li", "1a", 0, 0, 0], ["Li", "2d", "1/3", "2/3", 0.5], ["Fe", "6i", 0.5, 0, 0.2446], ["Fe", "12o", 0.1667, 0.3334, 0.2528], ["Ge", "2e", 0, 0, 0.3416], ["Ge", "4h", "1/3", "2/3", 0.1597], ["Ge", "6j", 0.3244, 0, 0], ["Ge", "6k", 0.3422, 0, 0.5]], "relaxed_in": "r²SCAN", "starting_structure": "a measured one from the Crystallography Open Database"}, "values": {"magnetic_order": "antiferromagnetic", "kind_of_order_is_decided_in_this_method": true, "net_moment_μB_per_formula_unit": 0.0, "site_moments_μB": {"Fe1": [2.4, -2.4], "Fe2": [2.41, -2.41], "Ge1": [0.07, -0.07], "Ge2": [0.07, -0.07]}, "list_of_orders": [{"order": "the ground state's order (spins opposed in none of the Fe1–Fe2 pairs at 2.51 Å, all of the Fe1–Fe1 pairs at 3.95 Å and all of the Fe2–Fe2 pairs at 3.99 Å)", "energy_meV_per_magnetic_atom": -35}, {"order": "spins opposed in none of the Fe1–Fe2 pairs at 2.51 Å, none of the Fe1–Fe1 pairs at 3.95 Å and all of the Fe2–Fe2 pairs at 3.99 Å", "energy_meV_per_magnetic_atom": -18.0}, {"order": "spins opposed in none of the Fe1–Fe2 pairs at 2.51 Å, all of the Fe1–Fe1 pairs at 3.95 Å and none of the Fe2–Fe2 pairs at 3.99 Å", "energy_meV_per_magnetic_atom": -4.2}, {"order": "parallel spins", "energy_meV_per_magnetic_atom": 0}, {"order": "spins opposed in all of the Fe1–Fe2 pairs at 2.51 Å, all of the Fe1–Fe1 pairs at 3.95 Å and all of the Fe2–Fe2 pairs at 3.99 Å", "energy_meV_per_magnetic_atom": 240}]}, "ground_state": {"method": "r²SCAN", "program": "dft", "energy_above_hull_meV_per_atom": 0}, "notes_on_the_results": {"notes": ["By their coarse meshes of k-points, the list's energies can be several meV off.", "Spins are parallel out to 2.52 Å, and opposed in all of the Fe1–Fe1 pairs at 3.95 Å and in all of the Fe2–Fe2 pairs at 3.99 Å. The spins form alternating (001) layers, 4.1 Å apart.", "This is the lowest state found from 83 collinear starts. The list's distances and energies, per Fe, are from rougher runs with fewer k-points, on the structure relaxed from parallel spins. With the two compared states relaxed and with the full k-points, this state lies 34 meV per Fe below parallel spins. The list leaves out further states, from +39 up."]}}